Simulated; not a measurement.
{"formula": "Zr2FeRu", "space_group": "P4/mmm", "property": "electric field gradients and quadrupole couplings", "method": {"name": "r²SCAN", "program": "dft", "known_error": "In our tests on 74 crystals, none a known magnet or with a U, 83 quadrupole couplings lay typically 10% from the measured ones, but small ones can be far off, and in four salts with nearly degenerate d orbitals Fe's Mössbauer splittings were mostly 1.6 to 3 times too large."}, "notes": ["The gradients are for atoms at rest. Vzz is the tensor's principal value of largest size. A coupling is the size of eQVzz/h, for the isotope's tabulated quadrupole moment Q (Stone, IAEA, INDC(NDS)-0833, 2021).", "The gradients are those of the magnetic state, whose order, uneven filling of the orbitals or slight distortion can give a site a gradient or an asymmetry that the structure's symmetry forbids. Where it makes a site's atoms differ, the largest is given. An NQR line leaves out the hyperfine field of that order, which would split it.", "The remaining notes are on the crystal's structure and ground state.", "r²SCAN puts the magnetic metals Cr, Fe and Co too low in energy beside many of their compounds, so one that has been made can seem unstable, most of all where that element is among its competing phases.", "r²SCAN can give a metal moments that are too large, or that the real one lacks, and can choose the wrong order."], "caution": "Some of these results are doubtful; see the notes after them.", "values": {"sites": {"Zr": {"Vzz_1e21_V_per_m2": 0.36, "asymmetry": 0.0, "isotope": "91Zr", "quadrupole_coupling_size_MHz": 1.53, "highest_NQR_line_MHz": 0.458}, "Fe": {"Vzz_1e21_V_per_m2": 0.44, "asymmetry": 0.0}, "Ru": {"Vzz_1e21_V_per_m2": 0.42, "asymmetry": 0.0, "Vzz_axis": "along c", "isotope": "101Ru", "quadrupole_coupling_size_MHz": 4.67, "highest_NQR_line_MHz": 1.4}}}, "structure": {"cell": {"a": 3.233, "c": 6.415}, "sites": [["Zr", "2g", 0, 0, 0.2443], ["Fe", "1c", 0.5, 0.5, 0], ["Ru", "1d", 0.5, 0.5, 0.5]], "relaxed_in": "r²SCAN", "starting_structure": "a calculated one from the Alexandria database"}, "ground_state": {"method": "r²SCAN", "program": "dft", "energy_above_hull_meV_per_atom": 60, "magnetic_order": "antiferromagnetic"}, "notes_on_the_results": {"notes": ["At Ru, a coarser mesh of k-points changes the gradient by 21%.", "By Löwdin's projections, Ru's d orbitals hold 7.44 electrons, and dxy + dx²−y² − (dxz + dyz)/2 − dz² is +0.01, with z along the axis of Vzz. These counts move charge from anions to cations, so they compare only between sites with like neighbours, and to about 0.03 electron. A positive imbalance makes Vzz more positive, but uneven p orbitals, which aren't counted, often outweigh it.", "At Zr and Fe, a coarser mesh of k-points may change the gradient by up to a quarter, or by 0.04 × 10²¹ V/m² where it is small."]}, "run_times": {"this_property": ["r²SCAN single point with electric field gradients, 2 runs (8 atoms, spin-polarised): 56 s (1,452 k-points) and 88 s (2,888 k-points) on 16 vCPUs (AMD EPYC).", "r²SCAN single point (8 atoms, 1,734 k-points, spin-polarised): 62 s on 16 vCPUs (AMD EPYC).", "Together these used 55 vCPU-minutes."]}}